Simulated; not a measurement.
{"formula": "Y4PtGa12", "space_group": "Im-3m", "property": "Raman spectrum", "method": {"name": "harmonic modes at Γ, from force constants by perturbation theory in r²SCAN", "program": "The DFT code, with our own scripts for the modes and their symmetries", "known_error": "In our tests on 8 metals, half of 23 measured Raman lines were met within 2.1%, but three were 13 to 15% off."}, "notes": ["The lines' areas aren't calculated.", "The k-points can move a metal's low modes far: in our tests a denser mesh raised one by half in one metal, and made a large imaginary one real in another.", "The values leave out spin–orbit coupling."], "caution": "Some of these results are doubtful; see the notes after them.", "structure": {"cell": {"a": 8.573}, "sites": [["Y", "8c", 0.25, 0.25, 0.25], ["Pt", "2a", 0, 0, 0], ["Ga", "12d", 0.25, 0, 0.5], ["Ga", "12e", 0.2982, 0, 0]], "relaxed_in": "r²SCAN", "starting_structure": "a calculated one from the Materials Project"}, "values": {"lines_allowed_by_symmetry": 5, "strongest_line_cm-1": null, "strongest_line_percent_of_area": null, "strongest_line_efficiency_1e-9_per_cm_per_sr": null, "total_efficiency_1e-9_per_cm_per_sr": null, "lines": [{"frequency_cm-1": 107, "symmetry": "Eg", "kinetic_energy_and_motion": "Ga 100%"}, {"frequency_cm-1": 128, "symmetry": "T2g", "kinetic_energy_and_motion": "Ga 100%"}, {"frequency_cm-1": 164, "symmetry": "T2g", "kinetic_energy_and_motion": "Ga 100%"}, {"frequency_cm-1": 192, "symmetry": "Eg", "kinetic_energy_and_motion": "Ga 100%"}, {"frequency_cm-1": 200, "symmetry": "A1g", "kinetic_energy_and_motion": "Ga 100%"}], "optical_modes_by_where_symmetry_allows_them": {"Raman": "A1g + 2Eg + 2T2g", "infrared": "6T1u", "neither Raman nor infrared": "A2g + A2u + Eu + 2T1g + 3T2u"}}, "ground_state": {"method": "r²SCAN", "program": "dft", "energy_above_hull_meV_per_atom": 0, "magnetic_order": "none"}, "notes_on_the_results": {"notes": ["In r²SCAN the crystal has no gap, so any laser would be in resonance.", "A separate calculation of its harmonic spectrum, by frozen waves, found no imaginary mode at its own wavevectors."]}, "run_times": {"this_property": ["r²SCAN DFPT Γ-point phonons with their ground state (17 atoms, 7×7×7 k-mesh): 31 min on 16 vCPUs (Intel Xeon)."]}}